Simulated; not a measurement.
{"property": "capture of carriers at a defect's level", "host": "wurtzite GaN", "formula": "GaN", "space_group": "P6_3mc", "defect": "Mn on a site of Ga next to Sc on a site of Ga", "symbol": "Mn_Ga–Sc_Ga", "level": "(+1/0)", "series": ["Capture at the levels of Mn_Ga–Sc_Ga in wurtzite GaN", "Capture at the (+1/0) level of Mn_Ga in wurtzite GaN, alone and with a neighbouring defect", "Capture at the (+1/0) level of Sc_Ga in wurtzite GaN, alone and with a neighbouring defect"], "method": "Every value is calculated by DFT, and not measured, in our plane-wave PAW DFT code. Each is under its method's name: the screened hybrid HSE06; DD-r²SCAN, which is r²SCAN with a share of 1/ε∞ = 0.184 of unscreened exact exchange; the middle-range hybrid HISS; or plain r²SCAN, whose gap is too narrow. The cell has 156 sites, on r²SCAN's lattice, with one mean-value k-point and smooth cutoffs centred on 480 eV (HSE06 and HISS) and 510 eV (DD-r²SCAN and r²SCAN). Each charge's start came from a search of many sites, shapes and spins in r²SCAN and HSE06, on an earlier build. HSE06 relaxed those starts. To find two states that a downhill path joins, one charge's structure is then given the other charge and relaxed. Each method relaxed both states at those spins, and followed each along the line through the minima, with closed shells kept unpolarised. Lower electronic states were searched for at both minima's structures, and not at the other points. The points take a looser SCF tolerance than the default, which moved a test's energy by under 0.2 meV. Where the carrier leaves its orbital on the defect, the difference of the two curves is extended as a straight line. Levels have Kumagai and Oba's correction (Phys. Rev. B 89, 195205), and count from that method's own band edges. The ions beyond the cell are added, as a second vibration that a point charge displaces, to the relaxation energies, Huang–Rhys factors, light, barriers and cross-sections. Cross-sections follow Alkauskas, Yan and Van de Walle (Phys. Rev. B 90, 075202), on each method's anharmonic curves. All take HSE06's electron–phonon coupling with the bands within 26 meV of the edge, uncorrected for the cell's charge, and a point charge's Sommerfeld factor at HSE06's harmonic mean mass. That analysis is by our own code. There is no spin–orbit coupling, dispersion term, vibrational entropy or narrowing of the gap by vibrations.", "lab_check": {"result": "This kind missed most of the marks that were set before it was compared with measurements. Only its levels passed. The figures are HSE06's, mostly for Si, Ge and GaN, and no gate oxide or silicon nitride was checked.", "levels": "Passed in HSE06 and DD-r²SCAN, and missed in the other two. 55 of 57 were found, and missed by 0.13 eV on average (10% of the gap), and by up to 0.67. DD-r²SCAN's missed by 0.13, HISS's by 0.18 and r²SCAN's by 0.28. Differences within a host missed by 0.14 eV, which is 90% of their mean size, though those over 0.2 eV had the right sign in 93% of pairs. The only three in oxides (Ga₂O₃ and ZnO) were all about 0.4 eV too shallow (34 to 71% of their depth). HSE06's gaps of GaN and AlN are 8% too narrow, and the other hybrids' 5 to 16% too wide. Oxides' gaps may be further off.", "relaxation_energies": "Missed. 20 were too large by 0.17 eV on average (53% of the measured mean), as an offset and not a factor, and the other hybrids' were larger still. In GaN about 0.07 eV of that comes from how the measured ones are defined. Changes within a host were good to 28%, and those over 0.1 eV had the right sign in 96% of pairs. Ten phonon energies were 37% too low, largely as they leave out the ions beyond the cell.", "light": "Missed. All 16 energies were too low, by 0.45 eV on average (17%; DD-r²SCAN's missed by 12% and HISS's by 11%) and by up to 1.3 in ZnO, though changes over 0.2 eV within a host all had the right sign. Ten widths in GaN were within 11% on average, but their order was unreliable.", "cross_sections": "Missed badly. 30 of 44 got a value. The 16 that release under three times their relaxation energy were off by a median factor of 10, and by up to 10⁵. The other 14 were off by a median factor of about 6,000, and by up to 10¹⁰ or more, nearly all too low, as were all 7 at attractive centres.", "barriers": "Missed. The cross-sections' own had a value for only 11, which missed by 0.02 eV on average, or as much as their size. Of the 16 classical barriers on the curves, 8 were under 0.1 eV, and the rest were 0.12 to 2.3 eV. So a high barrier or a small cross-section here doesn't show that the real capture is slow."}, "known_error": "A random sample, of 69 levels of 25 defects, was repeated in HSE06 in a cell about twice as large, at one k-point. In gaps over 2 eV the levels moved by 0.3% of the gap on average, the relaxation energies by 1.5% of their mean and the barriers by 5% of theirs. In narrower gaps those were 1.3%, 7% and 27%, the last mostly in a few cases. Cross-sections typically moved under twofold, but at worst by over 10⁵ (in Ge). By the later, fuller set of those repeats, about one in nine distances between the minima, and one in seven Huang–Rhys factors, moved by 10% or more. Searching 26 crossings in all coordinates changed their barriers by about 20% of their mean, and lowered 5 by over 0.1 eV. In a small cell, VASP's HSE06 repeated 172 sums of the two relaxation energies to 0.3% of their mean in the wider gaps, and to 0.5% in the narrower. In one more it ended in another electronic state, and was 55% higher. A barrier that rests on an extended curve is rough. Searching 61 defects again, with three times the random moves, found a lower state at 7 of their 183 stable charges (4%).", "definitions": "Q is the mass-weighted distance along the straight line from the higher charge's minimum (x = 0) to the lower's (x = 1). A charge's relaxation energy is its energy at the other's structure above its own minimum. Its phonon energy is from the cell's curvature along Q about that minimum, and its Huang–Rhys factor counts the phonons in its relaxation. A barrier on the curves is the least classical energy at which the two states meet, with the carrier at its band's edge. Tunnelling or a crossing off the line can make a real activation energy far lower, and a repulsive centre's field adds to it. Marcus's is (released − λ)²/4λ, for the mean relaxation energy λ, where the two are within twofold. A capture is inverted if it releases more than the final charge's relaxation energy. Light's energies are vertical ones, between the level and that band's edge. They're given where they lie in the gap and both charges keep the carrier on the defect, and don't show that it glows. A width is at half height, for a Gaussian. It takes one vibration along the line for all those in the cell, and so is narrower than they would give wherever soft and stiff ones both take part. A cross-section is for direct capture by many phonons alone, into one final structure, and is the coefficient over √(3kT/m), with the density-of-states mass. It leaves out capture through excited or hydrogen-like states, other vibrations, Auger capture and light, so a real one can be far larger. The carrier is taken to be in its band, though many oxides trap holes by themselves. A host's atom between the sites, with an empty site beside it, has sometimes just swung aside by about 1 Å, with its bonds whole. A small v is a vacancy.", "band_gap_eV": {"HSE06": 3.21, "DD-r²SCAN": 3.69, "HISS": 4.06, "r²SCAN": 2.36}, "level_above_valence_band_eV": {"HSE06": 0.88, "DD-r²SCAN": 1.05, "HISS": 0.88, "r²SCAN": 0.81}, "distance_between_the_minima_u½Å": {"HSE06": 1.41, "DD-r²SCAN": 1.39, "HISS": 1.39, "r²SCAN": 1.38}, "longest_move_of_an_atom_Å": {"HSE06": 0.14, "DD-r²SCAN": 0.14, "HISS": 0.13, "r²SCAN": 0.13}, "part_of_each_relaxation_energy_from_ions_beyond_the_cell_eV": 0.14, "states": [{"charge": 1, "net_spin_μB": 3, "structure_in_HSE06": "One Mn lies on a 4-fold site of Ga, with 4 N at 1.85 to 1.96 Å. One Sc lies on a 4-fold site of Ga, with 4 N at 2.04 to 2.12 Å. Those two atoms are 3.16 Å apart.", "relaxation_energy_eV": {"HSE06": 0.61, "DD-r²SCAN": 0.6, "HISS": 0.61, "r²SCAN": 0.57}, "phonon_energy_meV": {"HSE06": 47, "DD-r²SCAN": 47, "HISS": 48, "r²SCAN": 45}, "Huang_Rhys_factor": {"HSE06": 12.0, "DD-r²SCAN": 11.0, "HISS": 11.0, "r²SCAN": 11.0}}, {"charge": 0, "net_spin_μB": 4, "structure_in_HSE06": "One Mn lies on a 4-fold site of Ga, with 4 N at 1.91 to 2.04 Å. One Sc lies on a 4-fold site of Ga, with 4 N at 2.05 to 2.09 Å. Those two atoms are 3.17 Å apart.", "relaxation_energy_eV": {"HSE06": 0.72, "DD-r²SCAN": 0.73, "HISS": 0.77, "r²SCAN": 0.65}, "phonon_energy_meV": {"HSE06": 49, "DD-r²SCAN": 49, "HISS": 51, "r²SCAN": 47}, "Huang_Rhys_factor": {"HSE06": 13.0, "DD-r²SCAN": 13.0, "HISS": 14.0, "r²SCAN": 12.0}}], "electron_capture": {"reaction": "Mn_Ga–Sc_Ga(+1) + e⁻ → Mn_Ga–Sc_Ga(0)", "centre": "attractive", "energy_released_eV": {"HSE06": 2.33, "DD-r²SCAN": 2.64, "HISS": 3.18, "r²SCAN": 1.56}, "barrier_rests_on_an_extended_curve_in": "HSE06, DD-r²SCAN, HISS and r²SCAN", "barrier_on_the_curves_eV": {"HSE06": 0.82, "DD-r²SCAN": 1.13, "HISS": 1.61, "r²SCAN": 0.31}, "Marcus's_barrier_eV": {"HSE06": 1.03, "DD-r²SCAN": 1.48, "HISS": 2.24, "r²SCAN": 0.37}, "emitted_light_eV": {"HSE06": 1.61, "DD-r²SCAN": 1.92, "HISS": 2.41, "r²SCAN": 0.91}, "its_width_at_0_K_eV": {"HSE06": 0.5, "DD-r²SCAN": 0.5, "HISS": 0.52, "r²SCAN": 0.46}, "absorbed_light_that_frees_the_carrier_eV": {"HSE06": 2.94, "DD-r²SCAN": 3.24, "HISS": 3.79, "r²SCAN": 2.12}, "doubts_on_the_cross_section": "In HSE06 the capture releases over three times its relaxation energy, where one vibration gives far too little, and other routes usually take over. An attractive centre often captures much faster through its hydrogen-like states.", "direct_multiphonon_cross_section_at_300_K_cm²": {"HSE06": 9.3e-23, "DD-r²SCAN": "under 1e-24", "HISS": "under 1e-24", "r²SCAN": 7.1e-19}, "in_HSE06": {"coupling_eV_per_u½Å": 0.0042, "coupling_taken_at": "Mn_Ga–Sc_Ga(0)", "Sommerfeld_factor_at_300_K": 7.4, "coefficient_at_300_K_cm³_per_s": 2.4e-15, "cross_section_cm²": {"150 K": 2.9e-23, "450 K": 5.5e-22}, "its_activation_energy_near_300_K_eV": 0.09}}, "hole_capture": {"reaction": "Mn_Ga–Sc_Ga(0) + h⁺ → Mn_Ga–Sc_Ga(+1)", "centre": "neutral", "energy_released_eV": {"HSE06": 0.88, "DD-r²SCAN": 1.05, "HISS": 0.88, "r²SCAN": 0.81}, "barrier_rests_on_an_extended_curve_in": "HSE06, DD-r²SCAN and r²SCAN", "barrier_on_the_curves_eV": {"HSE06": 0.04, "DD-r²SCAN": 0.11, "HISS": 0.04, "r²SCAN": 0.03}, "Marcus's_barrier_eV": {"HSE06": 0.02, "DD-r²SCAN": 0.06, "HISS": 0.01, "r²SCAN": 0.02}, "emitted_light_eV": {"HSE06": 0.27, "DD-r²SCAN": 0.45, "HISS": 0.27, "r²SCAN": 0.24}, "absorbed_light_that_frees_the_carrier_eV": {"HSE06": 1.61, "DD-r²SCAN": 1.77, "HISS": 1.65, "r²SCAN": 1.46}, "direct_multiphonon_cross_section_at_300_K_cm²": {"HSE06": 1.4e-14, "DD-r²SCAN": 3.6e-15, "HISS": 1.3e-14, "r²SCAN": 1.5e-14}, "its_range_among_the_hybrids_in_decades": 0.6, "in_HSE06": {"coupling_eV_per_u½Å": 0.063, "coupling_taken_at": "Mn_Ga–Sc_Ga(+1)", "Sommerfeld_factor_at_300_K": 1.0, "coefficient_at_300_K_cm³_per_s": 1.4e-07, "cross_section_cm²": {"150 K": 1.8e-14, "450 K": 1.3e-14}, "its_activation_energy_near_300_K_eV": -0.01}}, "agreement_between_methods": {"the_level_lies": {"in the gap's lower half": "HSE06, DD-r²SCAN, HISS and r²SCAN"}, "the_lower_barrier_on_the_curves_is": {"the hole's": "HSE06, DD-r²SCAN, HISS and r²SCAN"}, "the_electron's_capture_is": {"inverted": "HSE06, DD-r²SCAN, HISS and r²SCAN"}, "the_hole's_capture_is": {"inverted": "HSE06, DD-r²SCAN, HISS and r²SCAN"}, "range_of_λ_among_the_hybrids_as_percent_of_its_mean": 4}, "atoms_in_HSE06": {"orbital_that_takes_the_carrier": "By Löwdin's projections at x = 0.5 and one k-point, which can make like atoms differ, it has 39% on Mn1 (mostly d), 20% on N2 (mostly p) and 19% on N3 (mostly p), and 2% on the half of the atoms that is furthest from the defect.", "bonds_and_near_distances_that_change_most_Å_from_+1_to_0": ["N3–Mn1 1.860 → 1.961", "N2–Mn1 1.858 → 1.957", "Ga1–N3 2.010 → 1.921", "N2–Ga2 2.009 → 1.921", "N4–Mn1 1.965 → 2.043", "N1–Mn1 1.849 → 1.912"], "columns": "atom | place at x = 0, in Å from the defect's middle | move to x = 1, in Å | moments at x = 0 and 1, in μB | Bader charges likewise", "nearest_atoms": ["Mn1 | 0.00 -0.93 -1.28 | -0.01 -0.04 0.00 | 2.91 3.64 | 1.66 1.56", "Sc1 | 0.00 0.93 1.28 | 0.00 -0.01 -0.01 | 0.01 0.01 | 1.95 1.95", "N1 | 0.01 -1.07 0.56 | -0.01 -0.01 0.06 | -0.02 -0.01 | -1.59 -1.65", "N2 | -1.53 -1.80 -1.85 | -0.14 -0.02 -0.01 | -0.06 0.04 | -1.53 -1.67", "N3 | 1.53 -1.82 -1.84 | 0.13 0.00 -0.02 | -0.05 0.04 | -1.54 -1.67", "N4 | -0.02 0.95 -1.85 | 0.01 0.04 -0.02 | 0.08 0.08 | -1.69 -1.71", "N5 | 1.68 1.92 0.68 | 0.01 -0.01 -0.01 | 0.00 0.00 | -1.73 -1.74", "N6 | -1.68 1.92 0.68 | 0.00 -0.01 -0.01 | 0.00 0.00 | -1.73 -1.74", "N7 | 0.00 0.94 3.35 | 0.00 0.00 0.00 | 0.00 0.00 | -1.73 -1.74", "Ga1 | 3.19 -0.87 -1.22 | 0.03 -0.01 -0.01 | 0.01 0.02 | 1.69 1.69", "Ga2 | -3.19 -0.86 -1.22 | -0.03 -0.02 -0.01 | 0.01 0.02 | 1.69 1.69"]}, "curves_in_HSE06": {"columns": "x | Q in u½Å | the cell's energy in eV above its own minimum, of Mn_Ga–Sc_Ga(+1) | of Mn_Ga–Sc_Ga(0). Brackets mark a point that the curve leaves out, as one charge's electrons are changing their state there or before it, and a dash one that wasn't obtained.", "points": ["-2.08 | -2.93 | 2.611 | –", "-1.55 | -2.19 | 1.411 | –", "-1.04 | -1.47 | 0.614 | (2.341)", "-0.53 | -0.74 | 0.152 | 1.370", "0.00 | 0.00 | 0.000 | 0.581", "0.25 | 0.35 | 0.032 | 0.325", "0.50 | 0.70 | 0.124 | 0.143", "0.75 | 1.06 | 0.272 | 0.036", "1.00 | 1.41 | 0.469 | 0.000", "1.49 | 2.11 | (0.919) | 0.136", "2.04 | 2.88 | – | 0.593", "2.61 | 3.68 | – | 1.392", "3.23 | 4.54 | – | 2.589"]}, "repeats": {"HSE06_in_72_sites_at_one_k_point": {"level_above_valence_band_eV": 0.89, "distance_u½Å": 1.35, "relaxation_energies_eV": [0.61, 0.71], "barriers_eV": {"hole": 0.04}, "sum_of_that_cell's_own_two_relaxation_energies_at_those_structures_eV": {"HSE06 in our DFT code": 0.949, "HSE06 in VASP 6.6.1, at 600 eV": 0.944, "the RPA on HSE06's orbitals, in our DFT code, for which one k-point is rough, above all in a narrow gap": 0.999}}, "HSE06_in_312_sites_at_one_k_point": {"level_above_valence_band_eV": 0.88, "distance_u½Å": 1.46, "relaxation_energies_eV": [0.61, 0.73], "barriers_eV": {"electron": 0.81, "hole": 0.04}, "cross_sections_at_300_K_cm²": {"electron": "under 1e-24", "hole": 8.2e-15}}}, "host_crystal": {"primitive_cell_Å": ["3.1839 0.0000 0.0000", "-1.5920 2.7574 0.0000", "0.0000 0.0000 5.1846"], "supercell_matrix": [[3, -1, 1], [-2, -3, 2], [1, -2, -2]], "nearest_image_Å": 12.6, "means_over_directions_in_r²SCAN": {"optical_permittivity": 5.43, "static_permittivity": 9.95, "mean_longitudinal_optical_phonon_meV": 91}, "masses_of_one_band_and_valley_in_HSE06": {"electron": {"density_of_states": 0.2, "harmonic_mean": 0.2}, "hole": {"density_of_states": 1.4, "harmonic_mean": 0.51}}}, "run_times": ["HSE06 relaxation and search for lower electronic states in our DFT code, 3 runs (156 atoms): 44 to 67 s each on one H100.", "HSE06 in our DFT code: both charges' relaxations, the points of both curves, and the searches for lower electronic states, 3 runs (72 to 312 atoms): 117 to 1,081 s each on one H100.", "HSE06 relaxation of the perfect supercell, and band edges in the primitive cell, in our DFT code, 2 runs (156 to 312 atoms): 19 to 22 s each on one H200.", "HSE06 electron–phonon couplings with the band edges in our DFT code, 2 runs (156 to 312 atoms): 168 to 408 s each on one H100.", "DD-r²SCAN in our DFT code: both charges' relaxations, the points of both curves, and the searches for lower electronic states (156 atoms): 349 s on one H100.", "DD-r²SCAN relaxation of the perfect supercell, and band edges in the primitive cell, in our DFT code (156 atoms): 17 s on one H200.", "HISS in our DFT code: both charges' relaxations, the points of both curves, and the searches for lower electronic states (156 atoms): 360 s on one H100.", "HISS relaxation of the perfect supercell, and band edges in the primitive cell, in our DFT code (156 atoms): 28 s on one H200.", "r²SCAN in our DFT code: both charges' relaxations, the points of both curves, and the searches for lower electronic states (156 atoms): 1,489 s on 32 vCPUs (AMD EPYC 9755).", "r²SCAN relaxation of the perfect supercell, and band edges in the primitive cell, in our DFT code (156 atoms): 12 s on one H200.", "HSE06 relaxation of the perfect supercell, and band edges in the primitive cell, in our DFT code (72 atoms): 15 s on one H100.", "two points in the RPA on HSE06's orbitals in our DFT code, in the small cell, 2 runs (72 atoms): 174 to 176 s each on one H100."]}